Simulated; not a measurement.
{"formula": "BaFeF4", "space_group": "Cmc2_1", "property": "the electronic and static permittivities, Born charges and optical vibrations at Γ", "method": {"name": "the dielectric response, starting from the crystal as relaxed in r²SCAN+rVV10", "program": "our DFT code", "run_in": "r²SCAN+rVV10, with HSE06's ε∞", "as_run": ["Our DFT code calculated the vibrations at Γ and the Born charges in r²SCAN+rVV10, from the forces and the Berry phases with atoms moved, for the relaxed crystal, in its magnetic order and averaged over that order's domains. Perturbation theory here doesn't take that functional with spin, so the electronic permittivity is HSE06's, on the same structure. In our tests HSE06's electronic permittivity was 5% below the measured one in MnO, and 7 to 25% below PBEsol+U's in four oxides."], "by_quantity": ["birefringence: HSE06, on the structure from r²SCAN+rVV10, of the electrons alone, at long wavelengths; in size", "electronic permittivity: HSE06, on the structure from r²SCAN+rVV10", "refractive index: HSE06, on the structure from r²SCAN+rVV10, of the electrons alone, at long wavelengths"], "in_general": "Perturbation theory gives the electronic permittivity and, except in most magnets, the Born charges. Where it can't take the ground state's functional, another stands in. Harmonic vibrations give the ions' part. Against measurements, r²SCAN's electronic permittivity was typically 5% off (HSE06's 2%), at worst 31% high or 66% low, and the top frequency 3%. Across 120 crystals, r²SCAN's static permittivity was typically 4% off below 20, and 21% above. Our DFT code gives the electrons' response and force constants. A repeat uses VASP. Our own scripts take slopes where runs give only forces or Berry phases, impose symmetry and sum rules, find the modes, and apply Gonze and Lee's formulas."}, "notes": ["Our DFT code calculated the vibrations at Γ and the Born charges in r²SCAN+rVV10, from the forces and the Berry phases with atoms moved, for the relaxed crystal, in its magnetic order and averaged over that order's domains. Perturbation theory here doesn't take that functional with spin, so the electronic permittivity is HSE06's, on the same structure. In our tests HSE06's electronic permittivity was 5% below the measured one in MnO, and 7 to 25% below PBEsol+U's in four oxides."], "values": {"electronic_permittivity": "2.4 (in HSE06, on the structure from r²SCAN+rVV10)", "static_permittivity": 9.9, "refractive_index": "1.549 (in HSE06, on the structure from r²SCAN+rVV10)", "birefringence": "0.037 (in HSE06, on the structure from r²SCAN+rVV10)", "lowest_optical_vibration_at_Γ_in_cm⁻¹": "64 (in r²SCAN+rVV10)", "highest_vibration_at_Γ_without_the_longitudinal_shift_in_cm⁻¹": "499 (in r²SCAN+rVV10)", "highest_vibration_at_Γ_with_the_longitudinal_shift_in_cm⁻¹": 539}, "structure": {"cell": {"a": 4.3, "b": 14.683, "c": 5.621}, "sites": [["Ba", "4a", 0, 0.1478, 0], ["Fe", "4a", 0, 0.4106, 0.0294], ["F", "4a", 0, 0.0819, 0.5268], ["F", "4a", 0, 0.3016, 0.2386], ["F", "4a", 0, 0.3213, 0.7586], ["F", "4a", 0, 0.4688, 0.3828]], "relaxed_in": "r²SCAN+rVV10", "starting_structure": "a measured one from the Crystallography Open Database"}, "notes_on_the_results": {"notes": ["Electronic permittivity ε∞, with the ions held: 2.45 along a, 2.34 along b and 2.41 along c, with a mean of 2.40. Well below the gap and above the vibrations, the mean gives a refractive index of 1.549, and the birefringence is 0.037.", "Born charges in e, as means over directions: Ba +2.71 (principal values +2.41, +2.82 and +2.91), Fe +2.24, F1 −1.22 (principal values −1.81, −1.02 and −0.83), F2 −1.28 (principal values −1.46, −1.25 and −1.12), F3 −1.27 (principal values −1.51, −1.20 and −1.10), F4 −1.19 (principal values −1.67, −0.98 and −0.91). For a shift and a field along c they are +2.72, +2.20, −1.00, −1.25, −1.45 and −1.22.", "Static permittivity, with the ions free and the cell held: 8.02 along a, 11.8 along b and 9.94 along c, with a mean of 9.92. Of the 7.52 that the ions add to the mean, 1.38 comes from the vibration at 64 cm⁻¹ (kinetic energy 66% Ba, 22% F and 12% Fe), 1.30 from that at 211 cm⁻¹ (72% F and 23% Fe) and 1.01 from that at 90 cm⁻¹ (52% F, 29% Ba and 19% Fe). The polar vibrations' mean frequency, weighted by what each adds and taken over inverse squares, is 104 cm⁻¹.", "Optical vibrations at Γ, without the longitudinal shift, run from 64 to 499 cm⁻¹, and number 33. The lowest one's kinetic energy is 66% Ba, 22% F and 12% Fe, and the highest one's 90% F. With the field that a long polar wave brings, the highest frequency in any direction is 539 cm⁻¹, and that vibration's kinetic energy is 72% F and 27% Fe.", "For comparison, the crystal was relaxed again and calculated wholly in PBEsol, with a U of 3.5 eV on Fe, without dispersion forces. Its volume there is 1.9% larger. That gives a mean electronic permittivity of 2.61 and a static one of 11.7, with the lowest vibration at 57 cm⁻¹."]}, "run_times": {"this_calculation": ["Our DFT code, r²SCAN+rVV10 finite-difference Γ-point phonons with their ground state (24 atoms, 72 k-points, spin-polarised): 73 min on 16 vCPUs (AMD EPYC).", "Our DFT code, r²SCAN+rVV10 single point with Berry-phase polarisation, 37 runs (24 atoms, 175 k-points, spin-polarised): 2.0 to 12 min each on 16 vCPUs, summing to 3.3 h.", "Our DFT code, HSE06 single point (24 atoms, 24 k-points, spin-polarised): 57 s on 16 vCPUs (AMD EPYC).", "Our DFT code, HSE06 DFPT permittivity and Born charges with their ground state (24 atoms, 24 k-points, spin-polarised): 38 min on 32 vCPUs (AMD EPYC).", "Our DFT code, PBEsol+U single point, 4 runs (24 atoms, spin-polarised): from 10 s (18 k-points, light settings) to 18 s (24 k-points) on 4 vCPUs (AMD EPYC), summing to 52 s.", "Our DFT code, PBEsol+U single point (24 atoms, 120 k-points, spin-polarised): 18 s on 16 vCPUs (AMD EPYC).", "Our DFT code, PBEsol+U search for the lowest filling of the orbitals, 2 runs (24 atoms, 8 k-points, spin-polarised, light settings): 9 to 23 s each on 4 vCPUs (AMD EPYC).", "Our DFT code, PBEsol+U relaxation (24 atoms, 24 k-points, spin-polarised, 7 steps): 25 s on 16 vCPUs (AMD EPYC).", "Our DFT code, PBEsol+U single point with band energies, 2 runs (24 atoms, 120 k-points, spin-polarised): 20 s (bands at 19 k-points) and 2.9 min (bands at 85 k-points) on 16 vCPUs.", "Our DFT code, PBEsol+U DFPT Γ-point phonons, permittivity and Born charges with their ground state (24 atoms, 24 k-points, spin-polarised): 43 min on 16 vCPUs (AMD EPYC).", "Together these used 105 vCPU-hours."]}}